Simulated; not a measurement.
{"formula": "MnRh2Se4", "space_group": "Fd-3m", "property": "altermagnetism and spin splitting", "method": {"name": "r²SCAN", "program": "dft", "known_error": "Its classing of a given order agreed with a second analysis for all 137 antiferromagnets in our tests, so it is as sure as the calculated order and structure."}, "notes": ["The remaining notes are on the crystal's structure and ground state.", "r²SCAN can choose the wrong magnetic order, or give one to a crystal that really has none."], "caution": "The crystal's structure or ground state is in some doubt; see the notes after the results.", "structure": {"origin_choice": 2, "cell": {"a": 10.517}, "sites": [["Mn", "8a", 0.125, 0.125, 0.125], ["Rh", "16d", 0.5, 0.5, 0.5], ["Se", "32e", 0.2632, 0.2632, 0.2632]], "relaxed_in": "r²SCAN", "starting_structure": "a calculated one from the Alexandria database"}, "values": {"is_altermagnet": false, "largest_spin_moment_within_a_sphere_μB": 4.13}, "ground_state": {"method": "r²SCAN", "program": "dft", "energy_above_hull_meV_per_atom": 0, "magnetic_order": "antiferromagnetic"}, "notes_on_the_results": {"notes": ["In the calculated order, spins are opposed in all of the Mn–Mn pairs at 4.55 Å. The real crystal's pattern can be another.", "It isn't an altermagnet, since an inversion takes one spin's atoms to the other's, which makes the two spins' bands the same at every k-point. None of the orders that were searched is one.", "The remaining notes are on the crystal's structure and ground state.", "Without a U, the gap in r²SCAN of a compound with moments on an open d shell can be several times too narrow."]}}